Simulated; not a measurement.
{"formula": "Ba3Ti2O7", "space_group": "Fmm2", "property": "point defect", "of": {"defect": "interstitial Ti"}, "method": {"name": "HSE06 supercell at one k-point, with the atoms held where r²SCAN left them after a search in PBEsol, and corrected for its size", "program": "VASP 6.6.1, with our DFT code for the band gap and the permittivities, and pydefect 0.10.1 for the correction", "known_error": "This sort of defect wasn't checked systematically, but donors' levels deeper than 0.1 eV were 0.3 eV from measured ones on average, and anion vacancies' 0.5 eV."}, "notes": ["Charges from +4 to +2 were calculated, in a supercell of 108 atoms whose images lie 12.1 Å apart. There, at one mean-value k-point, away from Γ, VASP relaxed ten defect structures with PBEsol, and then, with r²SCAN, the best at each charge that the defect held. A relaxation stops, often at its first step in the second functional, once it is predicted to gain under 4 meV more in the first or 8 meV in the second, and that gain is counted. One that runs out of steps may have up to 50 meV left. The size correction (after Kumagai and Oba) uses a static permittivity of 27 to 50 by axis.", "Where Ti has a partly filled d or f shell, its levels are less sure, since its structures and spins are r²SCAN's, and a hybrid too can misplace such a shell.", "Only its likeliest places were calculated, so a lower one may have been missed. Only the nearest neighbours are listed, so longer bonds may be left out.", "In such a compound of Ti, HSE06's gap may be too wide as well as too narrow, and the levels' depths err with it.", "The remaining notes are on the crystal's structure and ground state.", "The gap in r²SCAN is typically 20 to 30% too narrow, by our tests."], "caution": "Some of these results are doubtful; see the notes after them.", "values": {"host_band_gap_eV": 3.87, "stable_charges": null, "transition_levels": [{"charges": "+4/+3", "above_valence_band_eV": null, "below_conduction_band_eV": null}, {"charges": "+3/+2", "above_valence_band_eV": null, "below_conduction_band_eV": null}, {"charges": "+2/+1", "above_valence_band_eV": null, "below_conduction_band_eV": null}, {"charges": "+1/0", "above_valence_band_eV": null, "below_conduction_band_eV": null}]}, "structure": {"cell": {"a": 5.697, "b": 21.234, "c": 5.714}, "sites": [["Ba", "4a", 0, 0, 0], ["Ba", "8c", 0, 0.1835, 0.0014], ["Ti", "8c", 0, 0.095, 0.4882], ["O", "4a", 0, 0, 0.5147], ["O", "8c", 0, 0.1861, 0.5142], ["O", "16e", 0.245, 0.0945, 0.2659]], "relaxed_in": "r²SCAN", "starting_structure": "a calculated one from the Materials Project"}, "ground_state": {"method": "r²SCAN", "program": "our DFT code", "energy_above_hull_meV_per_atom": 5, "magnetic_order": "none"}, "notes_on_the_results": {"notes": ["VASP then ran HSE06 on three of the defect's structures and on the perfect cell, with the atoms held. Those are the states that were stable in r²SCAN or might become so, and the hybrid hasn't tested any other charge. The valence-band top is the perfect cell's highest level, moved by r²SCAN's step from its k-point to the true top, and the gap of 3.9 eV is HSE06's by our DFT code.", "The study in r²SCAN has these doubts. An electron traps itself beside it by 0.35 eV, and in the perfect crystal by perhaps 0.24 eV, so the defect hardly binds it, and the energy and levels at a charge of +3 aren't counted. Whether a charge more negative than +2 is stable isn't known, since that turns on an energy that this method can't give. The hybrid ran only on its structures, so a level beside a charge of +3 isn't settled here either.", "As the Fermi level rises through the gap, the defect's charge seems to go from +4 to +3, then +2, then +1, then 0. (+4/+3) isn't settled: at a charge of +3, the study in r²SCAN, with self-interaction taken out, traps its electron, and the hybrid binds it less than that study does, and by under 0.6 eV if at all, on a structure from that study. (+3/+2) isn't settled: at a charge of +3, the study in r²SCAN, with self-interaction taken out, traps its electron, and the hybrid binds it less than that study does, and by under 0.6 eV if at all, on a structure from that study. (+2/+1) isn't settled: at a charge of +2, a further electron may well be held like the one before it, but this method can't show by how much. (+1/0) isn't settled: at a charge of +1, a further electron may well be held like the one before it, but this method can't show by how much. It isn't known whether the defect can turn negative.", "Counting from the valence-band top, the study from r²SCAN's energies, in the same gap, has (+4/+3) at 3.52 eV; (+3/+2) not settled; (+2/+1) not settled; (+1/0) not settled. That study's energy at a charge of +3 isn't plain r²SCAN's, whose self-interaction tends to spread a carrier. The trapped electron's energy is taken from its orbital, as calculated in the same structure without that carrier. Not all of that study's levels are settled.", "At a charge of +4, it has 4 O at 1.85 Å.", "With self-interaction taken out, the study in r²SCAN traps an electron 0.35 eV from the conduction-band bottom, at a charge of +3. Methods can differ by half an eV or more on such a carrier, even on one structure.", "These further numbers aren't settled. A state at a charge of +3 isn't counted, since a carrier is bound less than in r²SCAN with its self-interaction taken out. If it is counted, then by HSE06's own states, at +4 and +3, (+4/+3) lies 0.24 eV below the conduction-band bottom."]}, "run_times": {"this_property": ["Our DFT code, r²SCAN single point (12 atoms, 64 k-points): 15 s on 4 vCPUs (Intel Xeon Platinum 8375C).", "Our DFT code, HSE06 single point with band energies (12 atoms, 64 k-points, bands at 2 k-points): 19 min on 16 vCPUs (AMD EPYC).", "Our DFT code, r²SCAN single point with band energies (12 atoms, 135 k-points, bands at 4 k-points): 16 s on 4 vCPUs (AMD EPYC).", "Our DFT code, r²SCAN DFPT Γ-point phonons, permittivity and Born charges with their ground state (12 atoms, 96 k-points, further k-points of its own for the field's response): 36 s on 16 vCPUs (AMD EPYC).", "pydefect, finite-size charge corrections, 22 runs: 2 to 6 s each on 4 vCPUs, summing to 60 s.", "Its runs, timed or not, include those on the perfect crystal, and the semilocal search for the defect's structures."]}}